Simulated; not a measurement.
{"formula": "PuAu2Si2", "space_group": "I4/mmm", "property": "relaxed structure and formation energy", "method": {"name": "r²SCAN", "program": "dft", "known_error": "On compounds of Pa to Cm in our tests, with or without rVV10, it missed over 50 measured formation enthalpies by 0.07 to 0.08 eV per atom and 147 volumes by 2.2% on average."}, "notes": ["A learned potential took the relaxation's first steps, and DFT finished it. No distortion of lower symmetry was looked for, except any that an order of spins or orbitals brings, so the crystal may be unstable against one.", "The values with spin–orbit coupling rest on a further run, with no atom moved and the spins started along c. All the others leave it out. With Pa to Cm we haven't tested the coupling's effect on the formation energy against measurement, and it can differ much between functionals and between programs.", "The hull is built from a list of measured and predicted phases of these elements, in the same method. Most of those were relaxed by a learned potential and then loosely by DFT, which in a few left the potential's cell as it was.", "In our tests the cohesive energies of 22 transition metals missed by 0.4 eV per atom on average, and a compound carries its elements' errors in proportion.", "In our tests the cohesive energies of Th to Cm missed by up to 1 eV per atom.", "The density takes Pu's mass number as 244.", "The states at the Fermi level are averaged over about 0.1 eV.", "Our list of phases has no other structure of this formula, so none was compared.", "A partly filled 5f shell has several states in r²SCAN, and a calculation can end in one that is up to 0.1 eV per atom above the lowest, with another gap and another ranking of the magnetic orders. In our tests, r²SCAN's volumes for metals with moments on plutonium ran from 6% too small to 10% too large.", "The moments on plutonium are the spins alone, without the orbital moment, which opposes the spin and is usually as large or larger. The real moments on plutonium, and their order, may be quite different, and in many such metals they vanish. With five 5f electrons plutonium's real moment is about 1 μB at most, and with six it is zero, so a larger spin here doesn't mean a larger real moment.", "Plutonium has no stable isotope, so this crystal is radioactive.", "DFT can miss strong correlation in the 5f bands of plutonium, so the real states at the Fermi level may be quite different.", "r²SCAN can give a metal moments that are too large, or that the real one lacks, and can choose the wrong order."], "caution": "Some of these results are doubtful; see the notes after them.", "structure": {"cell": {"a": 4.279, "c": 10.219}, "sites": [["Pu", "2a", 0, 0, 0], ["Au", "4d", 0, 0.5, 0.25], ["Si", "4e", 0, 0, 0.3869]], "relaxed_in": "r²SCAN", "before_relaxation": {"source": "a calculated one from the Materials Project", "space_group": "I4/mmm", "cell": {"a": 4.296, "c": 10.327}, "sites": [["Pu", "2a", 0, 0, 0], ["Au", "4d", 0, 0.5, 0.25], ["Si", "4e", 0, 0, 0.3882]]}}, "values": {"formation_energy_eV_per_atom": -0.524, "energy_above_hull_meV_per_atom": 0, "cohesive_energy_eV_per_atom": 4.41, "band_gap_eV": 0.0, "states_at_fermi_level_per_eV_per_atom": 0.68, "unenhanced_sommerfeld_coefficient_mJ_per_K2_per_mol_of_atoms": 1.6, "density_g_per_cm3": 12.32, "volume_Å3_per_atom": 18.71, "magnetic_order": "antiferromagnetic", "kind_of_order_is_decided_in_this_method": false, "net_moment_μB_per_formula_unit": 0.0, "formation_energy_with_spin_orbit_eV_per_atom": -0.525, "band_gap_with_spin_orbit_eV": 0.0, "states_at_fermi_level_with_spin_orbit_per_eV_per_atom": 0.66, "dimensions_of_bonding": 3, "is_polar": false, "nearest_neighbours_Å": {"Si–Si": 2.31, "Au–Si": 2.56, "Pu–Si": 3.24}, "neighbours": {"Pu": "8 Si at 3.24 Å and 8 Au at 3.33 Å", "Au": "4 Si at 2.56 Å, 4 Au at 3.03 Å and 4 Pu at 3.33 Å", "Si": "1 Si at 2.31 Å, 4 Au at 2.56 Å and 4 Pu at 3.24 Å"}, "lowest_mixture_of_other_formulas": [{"formula": "PuAu3", "space_group": "Pmmn", "share_of_atoms": 0.533, "formation_energy_eV_per_atom": -0.55, "structure_is_by_analogy": true}, {"formula": "Si", "share_of_atoms": 0.267}, {"formula": "PuSi2", "space_group": "P6/mmm", "share_of_atoms": 0.2, "formation_energy_eV_per_atom": -0.61, "structure_is_from": "the Materials Project"}], "energy_above_that_mixture_meV_per_atom": -109}, "measured": ["Measured: volume 18.42 Å³/atom (diffraction)."], "notes_on_the_results": {"notes": ["The formation energy is relative to distorted δ-Pu (not its usual form, antiferromagnetic in r²SCAN, unlike the real metal), fcc Au and diamond Si.", "The relaxed crystal is itself among the listed phases, one from the Materials Project, and the Materials Project or the COD lists a sample in its space group.", "The magnetic order is undecided, since the states that were compared may fill their orbitals differently."]}, "run_times": {"relaxation_and_ground_state": ["r²SCAN single point, 9 runs (spin-polarised): from 17 s (5 atoms, 128 k-points) to 72 s (10 atoms, 216 k-points, light settings) on 4 vCPUs (AMD EPYC), summing to 5.2 min.", "r²SCAN single point, 3 runs (10 atoms, spin-polarised): from 11 s to 41 s (both of those: 256 k-points, light settings) on 16 vCPUs (AMD EPYC), summing to 93 s.", "r²SCAN relaxation (5 atoms, 400 k-points, spin-polarised, 5 steps): 70 s on 4 vCPUs (AMD EPYC).", "r²SCAN relaxation, 3 runs (spin-polarised): from 47 s (5 atoms, 972 k-points, 5 steps) to 2.4 min (10 atoms, 480 k-points, 5 steps) on 16 vCPUs (AMD EPYC), summing to 4.3 min.", "r²SCAN single point with band energies (10 atoms, 480 k-points, bands at 250 k-points, spin-polarised): 66 s on 16 vCPUs (AMD EPYC).", "r²SCAN single point with density of states (10 atoms, 90 k-points, 720-point k-mesh for the density of states, spin-polarised): 27 s on 16 vCPUs (AMD EPYC).", "r²SCAN+SOC single point with density of states (10 atoms, 90 k-points, 720-point k-mesh for the density of states): 3.3 min on 16 vCPUs (AMD EPYC).", "Together these used 3.3 vCPU-hours."]}}